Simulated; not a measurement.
{"material": "amorphous Hf₀.₇Ta₀.₃O₂.₁₅ on Si", "family": "amorphous insulators on silicon, germanium and other cubic channels", "design": {"channel": "Si", "host": "Hf", "guest": "Ta", "share": 0.3, "nitrogen": 0}, "what": "one periodic stack of amorphous Hf₀.₇Ta₀.₃O₂.₁₅ and Si(001), with two interfaces", "formula": "Hf24Ta10O89Si88", "method": "A stack is periodic, with two abrupt interfaces on Si(001), and has no native oxide, interlayer, hydrogen or fixed charge. The insulator has just enough extra anions to take the electrons of the faces' cut bonds. The insulator was melted and quenched between the faces by the learned potential PET-MAD, with every mass set to 25 u, under restraints that keep the channel whole, its back bonds free of anions, the anions apart and the film unpolarised. Then r²SCAN relaxed it for up to about eight steps at one k-point, with the channel's inner planes held, and lined up the two sides by the potentials at their atoms. The insulator's edges are medians over 6 cells of the glass alone, which PET-MAD quenched and r²SCAN relaxed. They are from PBE0 with 1/ε∞ of exact exchange, in one snapshot of PET-MAD's zero-point and 300 K vibrations. The channel's edges are HSE06's at r²SCAN's lattice, with the valence edge raised as spin–orbit coupling raises r²SCAN's. The code is our DFT code, but for the channel's lattice and spin–orbit shift and the glass's ε∞, which are VASP's.", "check_against_measurements": {"summary": "This method failed its check, against internal photoemission from one group on 12 channels and photoemission from seven groups on silicon. Between channels, a change in the insulator's conduction edge over the channel's valence edge was 0.68 eV off (root mean square), where 0.5 was allowed and predicting no change gives 0.70. A change of insulator was 0.69 eV off for electrons, against 0.64, and 0.87 for holes, against 0.92. Without silica, both were about twice as far off as predicting no change. Against internal photoemission, the conduction edges of insulators other than silica lay 0.5 eV too low on silicon, on average, and 0.5 eV too high on germanium. Barriers for holes were 0.7 eV too high on average, and Al₂O₃'s and HfO₂'s on silicon 0.9 to 2.3 eV too high. Nine of the alloy channels weren't compared, SiGe among them. The channel's gap, which the barrier for electrons subtracts, is unchecked, as are the density, the permittivity and the bonds.", "properties": {}}, "caveats": ["The potential feels no long-range field, and it sets where the ions near the interface end up, and so the interface's dipole. Melting eight pairs again in r²SCAN moved their mean barriers by up to 0.7 eV, and the standard errors leave that out.", "A stack has a gap if r²SCAN gives it over 0.3 eV at its one k-point. The others are averaged in, and the mean is unsound if they are the majority.", "By our own rule, a cell is partly crystallised if its cations' strongest Bragg peak is over half a perfect crystal's. Glassy ones have 0.15 to 0.4 of it, and some lie between.", "The hybrid's gaps of these glasses can miss those of real films by about 2 eV either way. Silica's is 9.9 eV against a measured 8.9 (Afanas'ev and Stesmans, 2000)."], "against_photoemission": "This very pair wasn't compared. In the check's HfO₂ on Si, the insulator's conduction edge over the channel's valence edge is 0.65 eV below the median of 3 series of measurements (whose values span 0.1 eV), and the barrier for holes is 1.12 eV above the median of 6 series of measurements (whose values span 0.6 eV). In the check's Hf₀.₇Si₀.₃O₂ on Si, the insulator's conduction edge over the channel's valence edge is 0.37 eV below the median of 2 series of measurements (whose values span 0.5 eV), and the barrier for holes is 1.20 eV above the median of 2 series of measurements (whose values span 0.6 eV). In the check's Hf₀.₉Si₀.₁O₂ on Si, the insulator's conduction edge over the channel's valence edge is 0.25 eV below one group's measured value, and the barrier for holes is 0.63 eV above one group's measured value. This design may miss by another amount.", "this_stack": {"electron_barrier_ev": 1.082, "hole_barrier_ev": 3.57, "r2scan_gap_at_one_k_point_ev": 1.217}, "mean_of_all_stacks": {"electron_barrier_ev": 1.02, "hole_barrier_ev": 3.621, "percent_with_a_gap": 100.0}, "partly_crystallised": false, "strongest_bragg_peak_of_the_cations": 0.294, "mean_atom_of_the_channel_faces": {"bonds_to_insulator_anions": 2.0, "bonds_to_insulator_cations": 0.0, "bonds_along_the_face": 0.0, "share_with_under_four_bonds": 0.0}, "largest_force_left_ev_angstrom": 0.347, "quench_ps": 13.8, "structure_from_learned_potential": {"lattice_angstrom": [[10.88, 0.0, 0.0], [0.0, 10.88, 0.0], [0.0, 0.0, 30.673]], "sites_fractional": [["Si", 0.9841, 0.9812, 0.4464], ["Si", 0.2634, 0.2849, 0.4447], ["Si", 0.9709, 0.4887, 0.4458], ["Si", 0.2667, 0.772, 0.4442], ["Si", 0.4656, 0.9858, 0.4406], ["Si", 0.7791, 0.2624, 0.4442], ["Si", 0.479, 0.4788, 0.4425], ["Si", 0.7724, 0.7818, 0.4444], ["Si", 0.1216, 0.3884, 0.4007], ["Si", 0.3622, 0.1324, 0.3993], ["Si", 0.1226, 0.8745, 0.4003], ["Si", 0.3756, 0.6281, 0.4005], ["Si", 0.627, 0.3689, 0.4018], ["Si", 0.8828, 0.1237, 0.3994], ["Si", 0.6226, 0.8823, 0.4011], ["Si", 0.87, 0.6309, 0.4004], ["Si", 0.0049, 0.253, 0.3556], ["Si", 0.2453, 0.0007, 0.355], ["Si", 1.0, 0.7488, 0.3554], ["Si", 0.2501, 0.5048, 0.3552], ["Si", 0.4996, 0.2484, 0.3558], ["Si", 0.7507, 0.003, 0.3556], ["Si", 0.5032, 0.7513, 0.3559], ["Si", 0.7471, 0.5002, 0.3562], ["Si", 0.125, 0.125, 0.3104], ["Si", 0.375, 0.375, 0.3104], ["Si", 0.125, 0.625, 0.3104], ["Si", 0.375, 0.875, 0.3104], ["Si", 0.625, 0.125, 0.3104], ["Si", 0.875, 0.375, 0.3104], ["Si", 0.625, 0.625, 0.3104], ["Si", 0.875, 0.875, 0.3104], ["Si", 0.0, 0.0, 0.266], ["Si", 0.25, 0.25, 0.266], ["Si", 0.0, 0.5, 0.266], ["Si", 0.25, 0.75, 0.266], ["Si", 0.5, 0.0, 0.266], ["Si", 0.75, 0.25, 0.266], ["Si", 0.5, 0.5, 0.266], ["Si", 0.75, 0.75, 0.266], ["Si", 0.125, 0.375, 0.2217], ["Si", 0.375, 0.125, 0.2217], ["Si", 0.125, 0.875, 0.2217], ["Si", 0.375, 0.625, 0.2217], ["Si", 0.625, 0.375, 0.2217], ["Si", 0.875, 0.125, 0.2217], ["Si", 0.625, 0.875, 0.2217], ["Si", 0.875, 0.625, 0.2217], ["Si", 0.0, 0.25, 0.1773], ["Si", 0.25, 0.0, 0.1773], ["Si", 0.0, 0.75, 0.1773], ["Si", 0.25, 0.5, 0.1773], ["Si", 0.5, 0.25, 0.1773], ["Si", 0.75, 0.0, 0.1773], ["Si", 0.5, 0.75, 0.1773], ["Si", 0.75, 0.5, 0.1773], ["Si", 0.125, 0.125, 0.133], ["Si", 0.375, 0.375, 0.133], ["Si", 0.125, 0.625, 0.133], ["Si", 0.375, 0.875, 0.133], ["Si", 0.625, 0.125, 0.133], ["Si", 0.875, 0.375, 0.133], ["Si", 0.625, 0.625, 0.133], ["Si", 0.875, 0.875, 0.133], ["Si", 0.9909, 0.0081, 0.0887], ["Si", 0.2509, 0.2496, 0.0869], ["Si", 0.0007, 0.4973, 0.0899], ["Si", 0.2511, 0.7521, 0.0859], ["Si", 0.4996, 0.9975, 0.0867], ["Si", 0.7471, 0.2552, 0.0877], ["Si", 0.4909, 0.5048, 0.0864], ["Si", 0.7488, 0.7565, 0.0907], ["Si", 0.1253, 0.3796, 0.0434], ["Si", 0.3674, 0.116, 0.0411], ["Si", 0.1102, 0.8776, 0.0465], ["Si", 0.3771, 0.632, 0.0361], ["Si", 0.6127, 0.3735, 0.0436], ["Si", 0.8787, 0.1428, 0.0413], ["Si", 0.6377, 0.8802, 0.0425], ["Si", 0.8742, 0.6291, 0.0508], ["Si", 0.0224, 0.2495, 0.9928], ["Si", 0.2043, 0.017, 0.0002], ["Si", 0.0093, 0.7293, 0.0027], ["Si", 0.2189, 0.5213, 0.9959], ["Si", 0.5146, 0.2204, 0.9987], ["Si", 0.7416, 0.0322, 0.9981], ["Si", 0.5426, 0.7375, 0.9957], ["Si", 0.7326, 0.5227, 0.0098], ["Hf", 0.585, 0.0463, 0.7951], ["Hf", 0.1382, 0.1361, 0.8101], ["O", 0.4753, 0.0138, 0.7434], ["O", 0.5837, 0.6521, 0.5791], ["O", 0.5566, 0.7045, 0.8589], ["O", 0.7, 0.3729, 0.6832], ["O", 0.269, 0.2621, 0.789], ["O", 0.4722, 0.267, 0.7389], ["O", 0.5239, 0.8107, 0.9504], ["O", 0.8811, 0.7993, 0.7383], ["Hf", 0.1379, 0.3853, 0.8972], ["Ta", 0.4315, 0.167, 0.8953], ["O", 0.2275, 0.4952, 0.8513], ["O", 0.9935, 0.3073, 0.9426], ["O", 0.3117, 0.0927, 0.5469], ["O", 0.0603, 0.0229, 0.8997], ["O", 0.0367, 0.2276, 0.7642], ["O", 0.1176, 0.6315, 0.9895], ["O", 0.4133, 0.7152, 0.6616], ["Ta", 0.4717, 0.0352, 0.5446], ["O", 0.9771, 0.2648, 0.5468], ["Hf", 0.1361, 0.6526, 0.8244], ["O", 0.2199, 0.9278, 0.9578], ["O", 0.095, 0.7688, 0.8788], ["O", 0.7914, 0.2647, 0.6057], ["O", 0.2898, 0.7295, 0.5796], ["Ta", 0.8399, 0.4294, 0.9157], ["O", 0.7117, 0.6359, 0.6876], ["O", 0.7816, 0.588, 0.9053], ["Ta", 0.3072, 0.1955, 0.7268], ["Hf", 0.9153, 0.7098, 0.8966], ["O", 0.8763, 0.8813, 0.4599], ["O", 0.9347, 0.3397, 0.6788], ["O", 0.1814, 0.5785, 0.7158], ["O", 0.484, 0.8674, 0.5453], ["O", 0.3708, 0.1211, 0.6766], ["Hf", 0.5486, 0.6095, 0.8053], ["O", 0.8752, 0.3746, 0.4546], ["O", 0.48, 0.9559, 0.6229], ["Ta", 0.5657, 0.4033, 0.7216], ["O", 0.6295, 0.8941, 0.6899], ["O", 0.0027, 0.5178, 0.8954], ["O", 0.4567, 0.2447, 0.9496], ["O", 0.7074, 0.1969, 0.797], ["O", 0.9969, 0.5393, 0.4949], ["O", 0.1044, 0.0551, 0.5924], ["O", 0.7191, 0.7244, 0.4911], ["Hf", 0.3585, 0.6433, 0.7173], ["O", 0.199, 0.2488, 0.4897], ["O", 0.829, 0.4554, 0.9763], ["O", 0.8765, 0.3818, 0.7594], ["Hf", 0.6501, 0.2923, 0.8534], ["O", 0.0452, 0.0326, 0.4912], ["O", 0.376, 0.3791, 0.4574], ["O", 0.6237, 0.1219, 0.9893], ["O", 0.8132, 0.4119, 0.8404], ["O", 0.8077, 0.0109, 0.9512], ["Hf", 0.7846, 0.1546, 0.5521], ["Hf", 0.8928, 0.2458, 0.8068], ["O", 0.5108, 0.056, 0.4849], ["O", 0.5337, 0.4455, 0.8448], ["Hf", 0.693, 0.7685, 0.7301], ["O", 0.8444, 0.8711, 0.8692], ["O", 0.9548, 0.0461, 0.8143], ["O", 0.0363, 0.8289, 0.6624], ["Hf", 0.0548, 0.412, 0.7301], ["O", 0.8515, 0.0002, 0.5704], ["O", 0.3684, 0.8782, 0.4565], ["Ta", 0.8147, 0.2158, 0.6617], ["O", 0.4742, 0.2236, 0.8325], ["O", 0.7184, 0.9303, 0.7839], ["O", 0.9005, 0.0732, 0.6569], ["O", 0.6518, 0.4735, 0.7686], ["O", 0.7515, 0.1958, 0.4902], ["O", 0.9314, 0.682, 0.8287], ["Hf", 0.849, 0.5366, 0.7929], ["Hf", 0.9849, 0.9414, 0.6121], ["O", 0.2201, 0.9751, 0.8345], ["Ta", 0.1519, 0.691, 0.5483], ["Hf", 0.8984, 0.8642, 0.8004], ["Hf", 0.949, 0.4493, 0.5518], ["O", 0.5966, 0.1145, 0.8823], ["O", 0.6885, 0.3506, 0.914], ["Hf", 0.0673, 0.7404, 0.7161], ["O", 0.6385, 0.6224, 0.9875], ["O", 0.1107, 0.5347, 0.5676], ["Hf", 0.1252, 0.1385, 0.5347], ["O", 0.2929, 0.2728, 0.8805], ["O", 0.1218, 0.1366, 0.9848], ["O", 0.4041, 0.506, 0.7745], ["O", 0.4614, 0.4965, 0.6906], ["O", 0.2294, 0.4485, 0.9498], ["O", 0.828, 0.1998, 0.8706], ["O", 0.9539, 0.5734, 0.7089], ["Ta", 0.526, 0.0256, 0.6772], ["O", 0.6061, 0.1268, 0.5658], ["O", 0.0793, 0.8069, 0.7818], ["Ta", 0.6494, 0.6022, 0.5261], ["Hf", 0.8826, 0.0397, 0.8937], ["O", 0.035, 0.7987, 0.5672], ["Hf", 0.4545, 0.7724, 0.604], ["Ta", 0.1981, 0.9096, 0.8959], ["O", 0.0471, 0.5206, 0.7873], ["Hf", 0.8299, 0.5118, 0.6664], ["O", 0.7234, 0.6765, 0.7901], ["O", 0.2028, 0.3122, 0.7055], ["O", 0.9437, 0.7678, 0.9572], ["O", 0.2585, 0.8077, 0.7238], ["O", 0.5083, 0.7254, 0.7528], ["O", 0.8845, 0.5227, 0.6071], ["Hf", 0.3638, 0.3876, 0.8235], ["O", 0.6506, 0.1426, 0.6755], ["O", 0.3204, 0.7816, 0.8921], ["O", 0.228, 0.055, 0.7544], ["O", 0.3659, 0.0136, 0.9023], ["Hf", 0.3145, 0.8905, 0.7797], ["O", 0.2957, 0.7203, 0.8048], ["O", 0.7638, 0.4822, 0.5333], ["O", 0.4677, 0.9327, 0.8249], ["Hf", 0.4842, 0.8416, 0.8878], ["O", 0.0567, 0.2685, 0.8486], ["O", 0.529, 0.5364, 0.4898], ["O", 0.2059, 0.7183, 0.4894]]}, "structure_after_r2scan": {"lattice_angstrom": [[10.88, 0.0, 0.0], [0.0, 10.88, 0.0], [0.0, 0.0, 30.673]], "sites_fractional": [["Si", 0.9869, 0.9796, 0.4452], ["Si", 0.2676, 0.2815, 0.4434], ["Si", 0.9761, 0.4892, 0.4476], ["Si", 0.2687, 0.7669, 0.4431], ["Si", 0.4678, 0.9821, 0.4417], ["Si", 0.7851, 0.2631, 0.4442], ["Si", 0.4817, 0.4762, 0.4418], ["Si", 0.7732, 0.7822, 0.4441], ["Si", 0.1239, 0.3878, 0.4014], ["Si", 0.367, 0.1297, 0.3996], ["Si", 0.1246, 0.8719, 0.4001], ["Si", 0.3789, 0.6256, 0.3999], ["Si", 0.6305, 0.3676, 0.4022], ["Si", 0.8858, 0.1241, 0.3992], ["Si", 0.6235, 0.8816, 0.4012], ["Si", 0.8721, 0.6295, 0.4018], ["Si", 0.006, 0.2543, 0.3553], ["Si", 0.2468, 0.0004, 0.355], ["Si", 0.9997, 0.7482, 0.3553], ["Si", 0.2505, 0.504, 0.3549], ["Si", 0.5011, 0.2484, 0.3557], ["Si", 0.7516, 0.0034, 0.3555], ["Si", 0.504, 0.7514, 0.3554], ["Si", 0.7487, 0.5003, 0.3564], ["Si", 0.125, 0.125, 0.3104], ["Si", 0.375, 0.375, 0.3104], ["Si", 0.125, 0.625, 0.3104], ["Si", 0.375, 0.875, 0.3104], ["Si", 0.625, 0.125, 0.3104], ["Si", 0.875, 0.375, 0.3104], ["Si", 0.625, 0.625, 0.3104], ["Si", 0.875, 0.875, 0.3104], ["Si", 0.0, 0.0, 0.266], ["Si", 0.25, 0.25, 0.266], ["Si", 0.0, 0.5, 0.266], ["Si", 0.25, 0.75, 0.266], ["Si", 0.5, 0.0, 0.266], ["Si", 0.75, 0.25, 0.266], ["Si", 0.5, 0.5, 0.266], ["Si", 0.75, 0.75, 0.266], ["Si", 0.125, 0.375, 0.2217], ["Si", 0.375, 0.125, 0.2217], ["Si", 0.125, 0.875, 0.2217], ["Si", 0.375, 0.625, 0.2217], ["Si", 0.625, 0.375, 0.2217], ["Si", 0.875, 0.125, 0.2217], ["Si", 0.625, 0.875, 0.2217], ["Si", 0.875, 0.625, 0.2217], ["Si", 0.0, 0.25, 0.1773], ["Si", 0.25, 0.0, 0.1773], ["Si", 0.0, 0.75, 0.1773], ["Si", 0.25, 0.5, 0.1773], ["Si", 0.5, 0.25, 0.1773], ["Si", 0.75, 0.0, 0.1773], ["Si", 0.5, 0.75, 0.1773], ["Si", 0.75, 0.5, 0.1773], ["Si", 0.125, 0.125, 0.133], ["Si", 0.375, 0.375, 0.133], ["Si", 0.125, 0.625, 0.133], ["Si", 0.375, 0.875, 0.133], ["Si", 0.625, 0.125, 0.133], ["Si", 0.875, 0.375, 0.133], ["Si", 0.625, 0.625, 0.133], ["Si", 0.875, 0.875, 0.133], ["Si", 0.9939, 0.0038, 0.0884], ["Si", 0.2537, 0.2458, 0.0875], ["Si", 0.0013, 0.4945, 0.0899], ["Si", 0.2529, 0.749, 0.0861], ["Si", 0.5026, 0.9941, 0.0867], ["Si", 0.7495, 0.252, 0.0872], ["Si", 0.4928, 0.503, 0.0868], ["Si", 0.752, 0.7504, 0.0892], ["Si", 0.1272, 0.3732, 0.0447], ["Si", 0.3697, 0.1113, 0.0412], ["Si", 0.1103, 0.869, 0.0459], ["Si", 0.3796, 0.629, 0.0361], ["Si", 0.6112, 0.3695, 0.0437], ["Si", 0.879, 0.1342, 0.0404], ["Si", 0.6348, 0.8715, 0.0413], ["Si", 0.8715, 0.616, 0.0477], ["Si", 0.0305, 0.2368, 0.9954], ["Si", 0.2119, 0.0065, 0.0011], ["Si", 0.0111, 0.7163, 0.0025], ["Si", 0.2242, 0.5143, 0.9987], ["Si", 0.5162, 0.2158, 0.9988], ["Si", 0.7382, 0.0222, 0.9986], ["Si", 0.5404, 0.7304, 0.9929], ["Si", 0.7274, 0.5103, 0.0051], ["Hf", 0.5977, 0.0371, 0.7961], ["Hf", 0.1961, 0.1678, 0.8178], ["O", 0.5268, 0.0478, 0.7371], ["O", 0.5819, 0.6523, 0.5787], ["O", 0.5771, 0.7473, 0.8542], ["O", 0.7109, 0.3647, 0.6849], ["O", 0.2971, 0.2919, 0.7835], ["O", 0.4899, 0.2897, 0.7273], ["O", 0.5117, 0.8029, 0.9474], ["O", 0.8952, 0.7934, 0.7384], ["Hf", 0.1468, 0.3769, 0.9028], ["Ta", 0.4539, 0.1665, 0.8928], ["O", 0.2404, 0.4946, 0.8569], ["O", 0.0053, 0.2992, 0.9458], ["O", 0.3183, 0.0936, 0.5483], ["O", 0.0444, 0.9947, 0.9073], ["O", 0.0654, 0.2066, 0.7732], ["O", 0.1216, 0.6215, 0.988], ["O", 0.4121, 0.7426, 0.6632], ["Ta", 0.4734, 0.0268, 0.5476], ["O", 0.9853, 0.2574, 0.5459], ["Hf", 0.1457, 0.6366, 0.8269], ["O", 0.2337, 0.9152, 0.9585], ["O", 0.1035, 0.7506, 0.8826], ["O", 0.8087, 0.2597, 0.6028], ["O", 0.2878, 0.7032, 0.5776], ["Ta", 0.8428, 0.3898, 0.9114], ["O", 0.7107, 0.6006, 0.7005], ["O", 0.7896, 0.5557, 0.9002], ["Ta", 0.3388, 0.1905, 0.7236], ["Hf", 0.9198, 0.6819, 0.8979], ["O", 0.8767, 0.8827, 0.4591], ["O", 0.948, 0.329, 0.68], ["O", 0.1932, 0.5924, 0.7122], ["O", 0.4659, 0.8574, 0.5426], ["O", 0.3819, 0.1029, 0.6741], ["Hf", 0.5713, 0.6319, 0.8066], ["O", 0.8801, 0.3752, 0.4572], ["O", 0.4893, 0.9529, 0.6164], ["Ta", 0.5774, 0.436, 0.7206], ["O", 0.6477, 0.8812, 0.6831], ["O", 0.011, 0.4976, 0.8978], ["O", 0.4675, 0.2415, 0.9475], ["O", 0.7177, 0.1883, 0.8028], ["O", 0.006, 0.5376, 0.4976], ["O", 0.1087, 0.0401, 0.5901], ["O", 0.7186, 0.7277, 0.4913], ["Hf", 0.3653, 0.6592, 0.7181], ["O", 0.204, 0.241, 0.4882], ["O", 0.8054, 0.4229, 0.9706], ["O", 0.8953, 0.3481, 0.7625], ["Hf", 0.6577, 0.3453, 0.8353], ["O", 0.0471, 0.0299, 0.4907], ["O", 0.3778, 0.3778, 0.4571], ["O", 0.6248, 0.1175, 0.9881], ["O", 0.8419, 0.3994, 0.8389], ["O", 0.7938, 0.9906, 0.9507], ["Hf", 0.7901, 0.1423, 0.5507], ["Hf", 0.9115, 0.2185, 0.815], ["O", 0.5141, 0.0453, 0.4871], ["O", 0.5311, 0.4838, 0.8478], ["Hf", 0.7071, 0.7691, 0.7288], ["O", 0.8451, 0.8384, 0.8702], ["O", 0.9179, 0.026, 0.8223], ["O", 0.0378, 0.8157, 0.6614], ["Hf", 0.0662, 0.3728, 0.7351], ["O", 0.854, 0.9859, 0.5696], ["O", 0.3679, 0.8751, 0.4555], ["Ta", 0.8247, 0.2083, 0.6589], ["O", 0.4962, 0.2449, 0.8346], ["O", 0.7195, 0.9119, 0.7812], ["O", 0.9105, 0.0662, 0.6555], ["O", 0.6726, 0.4596, 0.7779], ["O", 0.758, 0.1933, 0.4899], ["O", 0.9495, 0.6569, 0.8282], ["Hf", 0.8753, 0.5236, 0.7867], ["Hf", 0.9899, 0.9275, 0.6093], ["O", 0.1966, 0.9888, 0.839], ["Ta", 0.1488, 0.6689, 0.5453], ["Hf", 0.8954, 0.8436, 0.8041], ["Hf", 0.9493, 0.4391, 0.5543], ["O", 0.5823, 0.0482, 0.8758], ["O", 0.6784, 0.3346, 0.8991], ["Hf", 0.0794, 0.7427, 0.7167], ["O", 0.6381, 0.6161, 0.9829], ["O", 0.111, 0.5154, 0.5695], ["Hf", 0.1305, 0.1346, 0.5337], ["O", 0.3006, 0.2598, 0.873], ["O", 0.1313, 0.1266, 0.9845], ["O", 0.4405, 0.5082, 0.7701], ["O", 0.4696, 0.5188, 0.6872], ["O", 0.2447, 0.4383, 0.9529], ["O", 0.8581, 0.1995, 0.8815], ["O", 0.9548, 0.5531, 0.7208], ["Ta", 0.5437, 0.0166, 0.6726], ["O", 0.6155, 0.1185, 0.5647], ["O", 0.0886, 0.8068, 0.7881], ["Ta", 0.6508, 0.6035, 0.5257], ["Hf", 0.8737, 0.018, 0.8937], ["O", 0.0388, 0.7815, 0.5661], ["Hf", 0.4469, 0.7661, 0.6008], ["Ta", 0.1933, 0.9033, 0.8983], ["O", 0.0758, 0.4954, 0.7883], ["Hf", 0.8446, 0.4957, 0.672], ["O", 0.7489, 0.6729, 0.7905], ["O", 0.2103, 0.2849, 0.704], ["O", 0.9422, 0.7494, 0.9569], ["O", 0.255, 0.8234, 0.7272], ["O", 0.5305, 0.7291, 0.7517], ["O", 0.8902, 0.5116, 0.612], ["Hf", 0.3756, 0.4108, 0.8238], ["O", 0.6615, 0.1341, 0.6637], ["O", 0.3257, 0.8038, 0.8763], ["O", 0.274, 0.066, 0.7622], ["O", 0.3554, 0.0318, 0.902], ["Hf", 0.2817, 0.8827, 0.7894], ["O", 0.3018, 0.6937, 0.798], ["O", 0.7705, 0.49, 0.5349], ["O", 0.4481, 0.9395, 0.8152], ["Hf", 0.491, 0.87, 0.8869], ["O", 0.0715, 0.2617, 0.8533], ["O", 0.5346, 0.5332, 0.4889], ["O", 0.2096, 0.7087, 0.4878]]}, "definitions": "The barrier for holes is the channel's valence edge less the insulator's, and that for electrons is the insulator's conduction edge less the channel's. By our own rule, the glass's valence edge passes over one filled level for every 20 anions, which in oxides usually puts it 0.2 to 0.7 eV under the highest, and with nitrogen can put it further. Its conduction edge passes over up to as many empty levels that are spread over fewer than ten atoms.", "run_times": ["r²SCAN and HSE06 on the channel's crystal in our DFT code (8 atoms): 26 s on 16 vCPUs (Intel Xeon).", "melt, quench and vibrations of the glass with PET-MAD, 6 runs (104 atoms): 1,465 to 3,469 s each on 4 vCPUs (AMD EPYC, Intel Xeon).", "r²SCAN relaxation of the glass in our DFT code, 6 runs (104 atoms): 164 to 480 s each on 16 vCPUs (AMD EPYC).", "levels of the glass in our DFT code, once with HSE06 and twice with dielectric-dependent PBE0, 6 runs (104 atoms): 425 to 805 s each on 16 vCPUs (AMD EPYC, Intel Xeon).", "melt and quench of the insulator on the channel with PET-MAD, 10 runs (211 atoms): 622 to 1,787 s each on 16 vCPUs (AMD EPYC, Intel Xeon).", "r²SCAN relaxation of the stack in our DFT code, 10 runs (211 atoms): 132 to 311 s each on 16 vCPUs (AMD EPYC, Intel Xeon)."]}